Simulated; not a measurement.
{"formula": "AlNbVO6", "space_group": "P4_2nm", "property": "magnetic ground state among collinear orders", "method": {"name": "r²SCAN+U (U = 1 eV on V)", "program": "dft", "known_error": "On oxides and halides with a U in our tests, it told rightly whether a magnet has a net moment or is an antiferromagnet in 158 of 184, missed measured ordered moments by 0.3 μB on average, and gave an order to 10 of 11 that really have none. Its competing phases and elements may have used one too. Put on one zero, their energies agreed within 0.13 meV per atom in nine of ten, but about one magnetic run in fifty ended in another state."}, "notes": ["The moments are spins alone, and a site's is that within a sphere whose radius is about 0.4 of its atom's shortest bond.", "A label such as O2 counts that element's sites, in the structure's order.", "A U can give moments to a compound with one d electron that really has none, as it does the metal SrVO₃, and VO₂, whose ions really pair."], "caution": "Some of these results are doubtful; see the notes after them.", "values": {"magnetic_order": "antiferromagnetic", "kind_of_order_is_decided_in_this_method": true, "net_moment_μB_per_formula_unit": 0.0, "site_moments_μB": {"V": [0.81, -0.81], "O2": [0.03, -0.03]}, "list_of_orders": [{"order": "spins opposed in all of the V–V pairs at 4.53 Å and half at 5.47 Å", "energy_meV_per_magnetic_atom": -1.5}, {"order": "the ground state's order (spins opposed in none of the V–V pairs at 4.53 Å and all at 5.47 Å)", "energy_meV_per_magnetic_atom": -1.3}, {"order": "spins opposed in half of the V–V pairs at 4.53 Å and half at 5.47 Å", "energy_meV_per_magnetic_atom": -0.9}, {"order": "spins opposed in none of the V–V pairs at 4.53 Å and half at 5.47 Å", "energy_meV_per_magnetic_atom": -0.7}, {"order": "parallel spins", "energy_meV_per_magnetic_atom": 0}]}, "structure": {"cell": {"a": 4.53, "c": 8.875}, "sites": [["Al", "2a", 0, 0, 0], ["Nb", "2a", 0, 0, 0.3392], ["V", "2a", 0, 0, 0.6703], ["O", "4c", 0.1903, 0.1903, 0.8354], ["O", "4c", 0.2026, 0.2026, 0.1603], ["O", "4c", 0.2044, 0.2044, 0.4982]], "relaxed_in": "r²SCAN+U (U = 1 eV on V)", "starting_structure": "a calculated one from the Alexandria database"}, "ground_state": {"method": "r²SCAN+U", "program": "dft", "energy_above_hull_meV_per_atom": 36}, "notes_on_the_results": {"notes": ["By their coarse meshes of k-points, the list's energies can be several meV off.", "Spins are parallel out to 4.53 Å, and opposed in all of the V–V pairs at 5.47 Å and in none at 6.41 Å. The spins form alternating (001) layers, 4.4 Å apart.", "This is the lowest state found from eight collinear starts. The list's distances and energies, per V, are from rougher runs with fewer k-points, on the structure relaxed from parallel spins. With the full k-points, and relaxed only where that promised a gain, this state lies 1.3 meV per V below parallel spins. Relaxing this order promised next to no gain, so its structure is the one to which the parallel start relaxed. The order that is lowest in the list has no final run to set against this one, so the pattern of the opposed spins is in doubt. The list leaves out the state without moments, which lies at +795.", "The electrons with a U may settle in several states, and this is the lowest that a search found in this cell."]}}